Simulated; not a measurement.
{"formula": "PNF2", "space_group": "Cmc2_1", "property": "doping limits", "method": {"name": "r²SCAN+rVV10 supercells of the charged native defects, at one k-point, corrected for their size, and set against HSE06's band edges", "program": "VASP 6.6.1, with our DFT code for the band edges and the permittivity, and pydefect 0.10.1 for the correction", "known_error": "Where two crystals' limits differed by 0.75 eV or more, the one with the lower value had reached the higher measured carrier density in 26 of 26 p-type pairs, mostly against three oxides, and 36 of 47 n-type ones, and in wide gaps the limits can be too hopeful by 0.7 eV or more."}, "notes": ["The limits are from vacancies of P, N and F; interstitial P, N and F; the antisites F on N, F on P, P on F and N on F. Net charges are in brackets, with any spin. With its electrons paired, each is taken at its usual charges, or, if it has none, at growing charges of both signs, up to one that is too great for it, and beyond 4 only as far as its ions' full charges lead. Unpaired electrons are tried where one of those states has a level for them. A listed state needn't be the defect's stable one anywhere in the gap, and at a high charge may include carriers that the host traps beside it. The supercell has 64 atoms, and its images lie 9.8 Å apart. There, at one mean-value k-point, away from Γ, VASP relaxed 76 defect structures with PBEsol, and then, with r²SCAN+rVV10, each defect's best at each charge that it held. A relaxation stops, often at its first step in the second functional, once it is predicted to gain under 4 meV more in the first or 8 meV in the second, and that gain is counted. One that runs out of steps may have up to 50 meV left. The size correction (after Kumagai and Oba) uses a static permittivity of 2.6 to 4.9 by axis.", "A limit is the Fermi level at which the first of these native defects costs nothing, and says nothing of whether a dopant dissolves or is shallow. The growth may be as rich in F as the element is at 0 K, and isn't limited by the hot gas.", "The remaining notes are on the crystal's structure and ground state.", "The gap of a halide in r²SCAN+rVV10 is typically 25 to 35% too narrow, by our tests."], "caution": "Some of these results are doubtful; see the notes after them.", "structure": {"cell": {"a": 8.373, "b": 5.143, "c": 4.907}, "sites": [["P", "4a", 0, 0.144, 0], ["N", "4a", 0, 0.0999, 0.3135], ["F", "8b", 0.1399, 0.3279, 0.9304]], "relaxed_in": "r²SCAN+rVV10", "starting_structure": "a calculated one from the Materials Project"}, "values": {"host_band_gap_eV": 7.66, "p_type_limit_above_valence_band_eV": 0.97, "n_type_limit_below_conduction_band_eV": 1.94, "growth_for_these_limits": "the best for each doping", "are_only_lower_bounds": true}, "ground_state": {"method": "r²SCAN+rVV10", "program": "our DFT code", "energy_above_hull_meV_per_atom": 0, "magnetic_order": "none"}, "notes_on_the_results": {"notes": ["Aligned by the mean electrostatic potential, HSE06's valence-band top lies 0.71 eV below r²SCAN+rVV10's, and its conduction-band bottom 0.42 eV above r²SCAN+rVV10's, whose gap is 6.52 eV with the supercell's settings. The chemical potentials are bounded by the crystal's competing phases, calculated in our DFT code with r²SCAN+rVV10 at 0 K, and by N₂ at 1000 K and 1 bar, with free energies from CODATA and the NIST-JANAF tables. Any lower form of its own formula is ignored.", "p-type limit: 0.97 eV, counted from the valence-band top into the gap. With the Fermi level there, the N vacancy (+) costs nothing. This is in the growth that favours p-type doping most, with chemical potentials, counted from the elements at 0 K, of 0.00 eV for P, −1.03 eV for N and −3.41 eV for F, in equilibrium with N₂ gas at 1000 K and 1 bar and elemental P.", "In that growth, with the Fermi level at the valence-band top, the formation energies, in the order in which the donors would pin it, are −0.97 eV for the N vacancy (+), −0.21 eV for the F vacancy (+), 0.18 eV for F on N (+, spin 1/2), 0.85 eV for F on N (2+), 1.79 eV for the N vacancy (3+), 5.57 eV for interstitial N (3+, spin 1), 3.88 eV for interstitial N (2+, spin 1/2), 2.29 eV for interstitial F (+), 3.03 eV for interstitial N (+), 12.08 eV for F on P (2+, spin 1) and 13.08 eV for F on P (+, spin 1/2). Where a defect costs more at a greater charge, by these energies it never takes that charge with the Fermi level in the gap. For interstitial P (5+), F on P (4+) and P on F (2+) there is only a rough estimate from PBEsol, by which each would pin the Fermi level later. Around the N vacancy (+), its 2 nearest P (at first 1.55 Å away) move about 0.2 Å inwards.", "n-type limit: 1.94 eV, counted from the conduction-band bottom into the gap. With the Fermi level there, interstitial F (−) costs nothing. This is in the same growth.", "In that growth, with the Fermi level at the conduction-band bottom, the formation energies, in the order in which the acceptors would pin it, are −1.94 eV for interstitial F (−), −1.82 eV for the F vacancy (−), −1.41 eV for the N vacancy (−), −2.64 eV for N on F (2−), −1.98 eV for the N vacancy (2−, spin 1/2), −2.42 eV for the N vacancy (3−), 0.26 eV for interstitial N (2−, spin 1/2), 1.40 eV for the P vacancy (4−, spin 1/2), 1.17 eV for interstitial N (3−), 0.41 eV for N on F (−, spin 1/2), 2.94 eV for the P vacancy (5−), 2.82 eV for F on P (3−, spin 1/2), 1.46 eV for interstitial N (−) and 6.44 eV for F on P (2−). Where a defect costs more at a greater charge, by these energies it never takes that charge with the Fermi level in the gap. For a lower form of interstitial N (3−), F on P (4−), F on P (6−), F on P (−), P on F (2−) and P on F (4−) there is only a rough estimate from PBEsol, by which each would pin the Fermi level later. Interstitial F (−) has 1 P at 1.58 Å, and 2 F atoms have moved 0.7 to 0.8 Å away from it.", "HSE06 often falls short in a gap this wide. DD-RSH-CAM, a hybrid whose exact exchange follows the crystal's screening in r²SCAN, puts the band edges 10.6 eV apart, by our DFT code and without spin–orbit coupling. With its edges in place of HSE06's, the same defects would give a p-type limit of 2.88 eV and an n-type limit of 3.01 eV. That can't be trusted across so large a difference, but the limits from HSE06 are probably too hopeful.", "The N vacancy (2+), interstitial N (4+), F on P (3+) and P on F (4+) are left out, since each doesn't hold that charge here, and takes electrons from the valence band or from distant atoms. Whether a defect holds a charge was tested only in PBEsol or r²SCAN, so a state that is left out might be held with the Fermi level between r²SCAN's band edge and HSE06's. A hole or an electron in a wide orbital that is made of a band's own states is taken to move with that band's edge from r²SCAN to HSE06. The formation energies above include that change, which is 1.43 eV for the N vacancy (3+) and 0.71 eV for interstitial N (3+, spin 1)."]}, "run_times": {"this_property": ["Our DFT code, r²SCAN single point, 2 runs (8 atoms): 6 s (96 k-points) and 10 s (392 k-points) on 4 vCPUs (AMD EPYC).", "Our DFT code, r²SCAN single point with band energies, 2 runs (8 atoms, 96 k-points): 6 s (bands at 12 k-points) and 12 s (bands at 113 k-points) on 4 vCPUs (AMD EPYC).", "Our DFT code, HSE06 single point with band energies (8 atoms, 64 k-points, bands at 3 k-points): 26 s on 16 vCPUs (AMD EPYC).", "Our DFT code, r²SCAN single point with band energies (8 atoms, 180 k-points, bands at 4 k-points): 5 s on 4 vCPUs (AMD EPYC).", "Our DFT code, r²SCAN DFPT Γ-point phonons, permittivity and Born charges with their ground state (8 atoms, 96 k-points, further k-points of its own for the field's response): 13 s on 16 vCPUs (AMD EPYC).", "pydefect, finite-size charge corrections, 103 runs: 2 to 9 s each on 4 vCPUs, summing to 4.0 min.", "Our DFT code, r²SCAN DFPT permittivity and Born charges with their ground state (8 atoms, 96 k-points, further k-points of its own for the field's response): 9 s on 4 vCPUs (AMD EPYC).", "Our DFT code, RPA@r²SCAN dielectric matrix at one q-point with its ground state (8 atoms, 6 k-points, 948 empty bands, 150 eV screening cutoff): 9 s on 16 vCPUs (AMD EPYC).", "Our DFT code, DD-RSH-CAM single point (8 atoms, 64 k-points): 11 s on 16 vCPUs (AMD EPYC 9R45).", "Our DFT code, DD-RSH-CAM's screened stand-in single point with band energies (8 atoms, 64 k-points, bands at 2 k-points): 26 s on 16 vCPUs (AMD EPYC).", "Its runs, timed or not, include those on the perfect crystal, and any on an element, but not those behind its hull of competing phases."]}}